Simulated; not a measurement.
{"material": "amorphous Hf₈₀Y₁₁Lu₉ oxide", "family": "amorphous high-κ oxides", "design": {"base": "Hf", "second": "Lu", "second_percent": 9, "third": "Y", "third_percent": 11, "fourth": null, "fourth_percent": 0, "nitrogen": 0}, "nominal_atomic_percent": {"Hf": 27.59, "Lu": 3.1, "O": 65.52, "Y": 3.79}, "method": "One cell of this glass, which learned potentials quenched from the melt and DFT then relaxed. One cell's values scatter about the glass's. Springs kept the hot anions from pairing. So fast a quench leaves more disorder than a real glass has, and the composition may really crystallise or unmix. VASP then calculated the cells in r²SCAN+rVV10 at one k-point, without spin. A cell counts as relaxed if no force is over 0.15 eV/Å. A learned potential proposes how the ions follow a strain or a field, and directions in which it slides are pinned. That can leave one cell's modulus a fifth too high. The moduli are Voigt's averages, an upper bound. Neighbours are counted within 1.32 times the cation's usual distance to its three nearest anions, and their means are over the cations. The mean bond length averages each kind of bond's median. The formation energy is from the elements' crystals and molecules, whose runs had their own cutoff and k-meshes, with no correction. The electrons' responses are plain r²SCAN's. The spectrum is of independent electrons on a finer mesh, with the empty bands raised by HSE06's shift. Tauc's line is fitted where α is 30,000 to 200,000 per cm, and no gap is given where it ends well below the cells' lowest transitions. The index is at 633 nm, from ε∞ in a finite field, with that spectrum's dispersion.", "check_against_measurements": {"summary": "Against measurements on dense films and bulk glasses of oxides and oxynitrides, this method's mean error, and its root-mean-square error in a change, were: density 1% low and 5% (45 cases); Young's modulus 18% low and 21% (29 cases); index 1% high and 3% (34 cases); dielectric constant κ 3% low and 37% (76 cases); Tauc gap 13% low and 23% (31 cases, and 1 with no value). Over amorphous materials of all sorts, they were 1% high and 2% for 50 bond lengths, and 1% high and 13% for 53 coordination numbers. No formation energy or thermal conductivity was compared.", "properties": {"density": {"bar": "met", "least_change_taken_as_resolved": "12%"}, "Young's modulus": {"bar": "missed, with an error in a change of 21% (23% among films), against a bar of 11% and 64% for predicting no change", "least_change_taken_as_resolved": "26%"}, "refractive index": {"bar": "missed, with an error in a change of 4.1% among films, against a bar of 3.5% and 19% for predicting no change", "least_change_taken_as_resolved": "7%"}, "dielectric constant κ": {"bar": "missed, with an error in a change of 37% (45% among films), against a bar of 15% and 90% for predicting no change", "least_change_taken_as_resolved": "57%"}, "Tauc gap": {"bar": "missed, with an error in a change of 23%, against a bar of 9% and 39% for predicting no change", "least_change_taken_as_resolved": "26%"}, "mean bond length": {"bar": "missed, with an error in a change of 2.7% among films, against a bar of 2% and 22% for predicting no change", "least_change_taken_as_resolved": "4%"}, "mean coordination number": {"bar": "missed, with an error in a change of 13% (15% among films), against a bar of 10% and 69% for predicting no change", "least_change_taken_as_resolved": "17%"}}}, "atoms_in_the_cell": {"Hf": 28, "Lu": 3, "O": 65, "Y": 3}, "density_g_per_cm3": 8.961, "youngs_modulus_gpa": 139.895, "mean_coordination": 6.265, "mean_bond_length_angstrom": 2.122, "formation_energy_ev_per_atom": -3.765, "static_dielectric_constant": 17.949, "refractive_index": 2.057, "tauc_gap_ev": 5.752, "bulk_modulus_gpa": 128.321, "shear_modulus_gpa": 53.059, "electronic_dielectric_constant": 4.113, "hse06_gap_between_levels_at_gamma_ev": 5.573, "failures": [], "structure_from_the_learned_potential": {"cubic_cell_side_angstrom": 10.82, "positions_angstrom": {"Hf": [[3.366, 8.147, 6.91], [8.866, 1.65, 5.264], [0.673, 2.051, 8.133], [3.044, 9.421, 1.544], [6.449, 6.973, 7.887], [5.72, 0.767, 0.048], [0.922, 4.016, 4.818], [9.295, 9.47, 3.879], [8.517, 9.132, 9.868], [4.035, 6.658, 9.992], [1.325, 5.324, 7.528], [0.581, 1.313, 3.241], [2.273, 5.84, 1.778], [6.03, 8.21, 4.873], [0.218, 0.117, 0.562], [8.724, 5.521, 5.179], [10.031, 10.078, 6.958], [4.248, 3.661, 5.05], [3.697, 3.472, 8.669], [6.295, 5.52, 3.088], [0.393, 3.63, 0.083], [6.9, 3.645, 6.811], [8.358, 1.497, 9.096], [7.024, 4.206, 10.476], [1.096, 7.535, 4.537], [0.643, 7.749, 9.773], [6.1, 8.466, 1.668], [4.233, 3.402, 1.441]], "Lu": [[5.876, 0.573, 3.603], [8.533, 2.96, 2.106], [6.335, 10.56, 7.085]], "O": [[4.086, 5.379, 0.79], [10.574, 0.422, 4.822], [2.2, 8.353, 8.586], [1.5, 5.569, 3.655], [0.125, 6.085, 8.842], [7.505, 3.371, 8.691], [6.172, 4.372, 4.874], [4.489, 1.738, 4.802], [10.103, 10.546, 2.392], [5.359, 10.068, 5.182], [7.059, 1.683, 6.351], [1.221, 1.184, 9.998], [10.139, 7.68, 3.293], [1.481, 9.454, 0.051], [2.153, 6.816, 10.809], [7.816, 1.549, 3.537], [7.124, 6.726, 1.479], [6.969, 8.485, 6.701], [10.455, 8.704, 5.517], [2.217, 3.598, 1.262], [5.152, 1.658, 1.85], [3.184, 5.489, 8.453], [6.265, 0.89, 8.973], [10.65, 5.76, 5.515], [2.474, 9.059, 5.212], [4.908, 3.607, 7.082], [9.658, 1.372, 7.312], [6.355, 4.062, 1.61], [4.756, 9.866, 2.487], [2.194, 7.831, 2.611], [4.207, 4.491, 3.196], [1.072, 0.12, 7.305], [0.459, 3.573, 6.795], [4.76, 2.894, 10.288], [7.595, 5.61, 6.907], [10.243, 8.929, 8.604], [2.854, 1.864, 7.821], [10.608, 2.138, 1.394], [8.653, 3.607, 5.756], [9.849, 8.146, 0.252], [8.231, 10.351, 8.214], [10.228, 2.903, 3.87], [10.037, 2.727, 9.465], [7.315, 9.281, 3.246], [5.762, 5.476, 9.426], [6.881, 9.85, 0.318], [1.627, 3.72, 9.198], [1.884, 0.222, 2.126], [2.624, 4.398, 5.903], [3.951, 10.71, 10.783], [1.863, 6.896, 6.352], [1.944, 2.252, 4.389], [7.471, 6.855, 4.411], [4.424, 8.117, 0.575], [7.47, 2.149, 0.172], [8.425, 4.892, 3.191], [5.236, 7.246, 3.206], [4.87, 7.071, 6.072], [8.396, 10.411, 5.542], [3.976, 10.133, 7.339], [8.871, 4.482, 0.401], [7.598, 7.515, 9.351], [0.381, 5.378, 1.112], [4.779, 7.879, 8.563], [9.331, 0.208, 10.403]], "Y": [[9.323, 6.437, 1.624], [2.935, 0.378, 5.745], [2.657, 10.514, 9.079]]}}, "structure_relaxed_by_dft": {"cubic_cell_side_angstrom": 10.816, "positions_angstrom": {"Hf": [[3.365, 8.139, 6.923], [8.867, 1.663, 5.264], [0.681, 2.046, 8.121], [3.038, 9.415, 1.539], [6.449, 6.974, 7.883], [5.745, 0.757, 0.052], [0.91, 3.99, 4.815], [9.272, 9.445, 3.89], [8.537, 9.131, 9.87], [4.003, 6.671, 9.974], [1.289, 5.319, 7.507], [0.572, 1.282, 3.257], [2.28, 5.825, 1.793], [5.996, 8.21, 4.862], [0.216, 0.12, 0.574], [8.728, 5.55, 5.164], [10.03, 10.077, 6.946], [4.236, 3.694, 5.056], [3.702, 3.499, 8.658], [6.293, 5.526, 3.079], [0.445, 3.584, 0.07], [6.905, 3.662, 6.793], [8.367, 1.5, 9.088], [6.985, 4.193, 10.446], [1.096, 7.521, 4.544], [0.652, 7.75, 9.777], [6.089, 8.468, 1.66], [4.253, 3.4, 1.432]], "Lu": [[5.873, 0.587, 3.607], [8.528, 2.967, 2.087], [6.336, 10.56, 7.08]], "O": [[4.082, 5.379, 0.77], [10.559, 0.4, 4.846], [2.244, 8.33, 8.627], [1.493, 5.552, 3.667], [0.118, 6.09, 8.852], [7.517, 3.37, 8.674], [6.16, 4.392, 4.862], [4.5, 1.773, 4.815], [10.108, 10.505, 2.41], [5.302, 10.068, 5.181], [7.07, 1.694, 6.351], [1.229, 1.219, 10.02], [10.104, 7.636, 3.319], [1.493, 9.463, 0.045], [2.133, 6.805, 0.018], [7.82, 1.551, 3.535], [7.125, 6.745, 1.486], [6.96, 8.48, 6.675], [10.443, 8.688, 5.521], [2.242, 3.559, 1.218], [5.173, 1.661, 1.845], [3.161, 5.509, 8.438], [6.261, 0.892, 8.969], [10.663, 5.735, 5.547], [2.465, 9.057, 5.219], [4.911, 3.653, 7.076], [9.655, 1.367, 7.305], [6.343, 4.067, 1.603], [4.753, 9.867, 2.478], [2.183, 7.817, 2.613], [4.181, 4.5, 3.181], [1.081, 0.118, 7.314], [0.44, 3.547, 6.778], [4.807, 2.933, 10.27], [7.596, 5.619, 6.886], [10.269, 8.944, 8.608], [2.871, 1.875, 7.821], [10.611, 2.115, 1.405], [8.646, 3.63, 5.718], [9.864, 8.147, 0.264], [8.234, 10.339, 8.218], [10.221, 2.881, 3.869], [10.042, 2.71, 9.463], [7.282, 9.29, 3.262], [5.743, 5.49, 9.4], [6.895, 9.839, 0.311], [1.63, 3.729, 9.158], [1.88, 0.207, 2.132], [2.599, 4.401, 5.916], [3.959, 10.722, 10.791], [1.86, 6.902, 6.359], [1.936, 2.231, 4.393], [7.443, 6.861, 4.405], [4.416, 8.124, 0.565], [7.472, 2.134, 0.166], [8.418, 4.896, 3.193], [5.213, 7.243, 3.195], [4.859, 7.058, 6.077], [8.386, 10.406, 5.548], [3.982, 10.126, 7.357], [8.817, 4.491, 0.39], [7.618, 7.514, 9.335], [0.385, 5.314, 1.133], [4.792, 7.892, 8.561], [9.329, 0.209, 10.408]], "Y": [[9.324, 6.405, 1.602], [2.973, 0.369, 5.746], [2.669, 10.53, 9.088]]}}, "run_times": ["melt and quench on the learned potential PET-MAD-S 1.6 (with VASP's single points, to correct its pressure), 6 runs (99 to 101 atoms): 8,543 to 13,117 s each on 4 vCPUs (AMD EPYC).", "r²SCAN+rVV10 relaxation in VASP, 6 runs (99 to 101 atoms): 1,050 to 4,929 s each on 16 vCPUs (AMD EPYC, Intel Xeon).", "r²SCAN response to a field in VASP, 4 runs (99 to 101 atoms): 1,021 to 2,320 s each on 16 vCPUs (AMD EPYC, Intel Xeon).", "r²SCAN+rVV10 force constants in VASP, 4 runs (99 to 101 atoms): 557 to 1,309 s each on 16 vCPUs (AMD EPYC, Intel Xeon).", "r²SCAN+rVV10 elastic constants in VASP, 6 runs (99 to 101 atoms): 871 to 2,194 s each on 16 vCPUs (AMD EPYC, Intel Xeon).", "HSE06 levels in VASP, 4 runs (99 to 101 atoms): 398 to 574 s each on 16 vCPUs (AMD EPYC, Intel Xeon).", "r²SCAN optical spectrum in VASP, 4 runs (99 to 101 atoms): 892 to 1,612 s each on 16 vCPUs (AMD EPYC, Intel Xeon)."]}